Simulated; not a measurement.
{"formula": "La2Cu2SnGe", "space_group": "P-6m2", "property": "band gap", "method": {"name": "HSE06, without phonons or spin–orbit coupling", "program": "dft", "known_error": "In our tests HSE06 closed several narrow gaps, of up to 0.3 eV, and an optical one of 0.75 eV. A zero can also be false where the real crystal has a lower symmetry."}, "values": {"band_gap_eV": 0.0, "band_gap_with_spin_orbit_eV": null}, "structure": {"cell": {"a": 4.437, "c": 8.323}, "sites": [["La", "2g", 0, 0, 0.2397], ["Cu", "1c", "1/3", "2/3", 0], ["Cu", "1f", "2/3", "1/3", 0.5], ["Sn", "1d", "1/3", "2/3", 0.5], ["Ge", "1e", "2/3", "1/3", 0]], "relaxed_in": "r²SCAN", "starting_structure": "a calculated one from the Open Quantum Materials Database"}, "ground_state": {"method": "r²SCAN", "program": "dft", "energy_above_hull_meV_per_atom": 18, "band_gap_eV": 0.0, "band_gap_with_spin_orbit_eV": 0.0, "magnetic_order": "none"}, "notes_on_the_results": {"notes": ["HSE06 with spin–orbit coupling wasn't run, since so plain a metal would have no gap with it either."]}, "run_times": {"this_property": ["HSE06 single point with band energies (6 atoms, 144 k-points, bands at 1 k-point): 23 s on 16 vCPUs (AMD EPYC)."]}}